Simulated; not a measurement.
{"title": "On ScF₃(100) at its sixfold site, SiCl₂(CH₃)₂ hands one Cl to one Sc atom, and leaves with one of the surface's halogen atoms", "sort": "barrier of a ligand exchange", "process": "A model of a step in thermal atomic layer etching. Materials and reagents are varied systematically, so this pair needn't be a known or workable etch.", "equation": "F* + SiCl₂(CH₃)₂ → Cl* + SiFCl(CH₃)₂", "notation": "A star marks what is bound to the surface. Each gas is the one written molecule, though some would condense or form dimers, as those of Al and Ga do strongly.", "surface": "ScF₃(100) at its sixfold site. The reacting atom is one of the top Sc atoms, chosen for its bonds to F. It starts with 6 F as neighbours, of which 1 F is terminal. Only paths that hand the ligand to that atom were searched.", "series": [{"series": "On fluorides and fluorinated surfaces, SiCl₂(CH₃)₂ hands one Cl to a metal atom, and leaves with one of the surface's halogen atoms", "what_changes": "the surface", "here": "ScF₃(100) at its sixfold site"}, {"series": "On ScF₃(100) at its sixfold site, a reagent hands one Cl to one Sc atom, and leaves with one of the surface's halogen atoms", "what_changes": "the reagent", "here": "SiCl₂(CH₃)₂"}, {"series": "On ScF₃(100) at its sixfold site, a compound of Si hands one Cl to one Sc atom, and leaves with one of the surface's halogen atoms", "what_changes": "the ligands that stay", "here": "SiCl₂(CH₃)₂"}], "method": {"slab": "The slab was cut from the crystal, at r²SCAN+rVV10's lattice, as a stoichiometric and nonpolar one whose ending the learned potential PET-MAD chose. Both its sides were relaxed in r²SCAN+rVV10 before its lowest atoms were held. For this record DFT relaxed all but the 35 held atoms of the slab's 120 (Sc₃₀F₉₀), in a periodic cell of 12.72 by 12.72 Å at 90° (1.62 nm²) that is 30 Å high.", "dft": "Plane-wave PAW DFT, with a cutoff of 570 eV (around which the plane waves fade out), the Γ point alone, Gaussian smearing of 0.02 eV and a dipole correction. Each gas is one molecule in a box, at the same cutoff. Structures were converged on r²SCAN+rVV10's own forces, to 0.03 eV/Å unless a doubt says otherwise, by our optimiser, in which a learned potential only chooses the next point. Each energy is then a single point with a search for lower electronic states, magnetic ones included. The values in HSE06-D3(BJ), rev-vdW-DF2, RPBE and ωB97M-V are such single points on r²SCAN+rVV10's structures, and not those methods' own minima or saddles. RPBE has no dispersion term, so can put a state that dispersion binds, as it does a large adsorbed molecule, far too high.", "search": "Paths were searched with the potential PET-MAD (PET-MAD-S 1.6, learned from r²SCAN without spin), with D3(BJ) added. From 30 choices of reacting atoms it relaxed 287 poses with the bonds half made, tried to climb from 54 of them to saddles, and drove the bonds from 20 other starts, and found 21 paths, repeats included. The choices were of these sorts: Si goes to a terminal F of the same Sc atom; Si goes to a bridging F of the same Sc atom; Si goes to a bridging F that isn't bonded to that Sc atom. 7 of the lowest paths were then tried in DFT. The record gives one that runs downhill from the gas if there is one, and otherwise the lowest, preferring those without side reactions. Each saddle has a negative curvature in DFT, and was followed down on both sides. A lower path, or another reaction altogether, may exist. Any barrier between the gas and the path's start wasn't searched for in DFT. Where a path's products lie above its saddle, it was ranked mostly by their energy in the potential. The potential also searched for deeper bound states, from about 30 starts in which the ligand had already passed.", "zero_point_terms": "They are harmonic, from the vibrations of 18 atoms at and around the reacting bonds, with all the others held.", "warnings": "The optimiser's points go through the program's interface for dynamics, which can warn of a trajectory's energy whenever the search jumps to an unrelated structure. A real change of electronic state at a given structure shows against its single point, and is then listed as a doubt."}, "known_errors": ["This sort missed our check against the temperatures at which chlorosilanes begin to exchange Cl for F on fluoride powders, which tests only an order. Over 14 cases, the path's highest point over the free reagent in r²SCAN+rVV10 put 16 of 22 like pairs (73%) in the measured order, where the mark was 75% and chance gives 50%. No other reagent or sort of surface was tested. Si(CH₃)₄, which doesn't react, lay above SiCl₄ on 5 of the 5 fluorides that have both values, where the mark was 5 of 6. No single step's measured barrier was found.", "A search with twice the effort and another seed led DFT to a highest saddle or a product over 0.1 eV lower in 8 of 28 repeated cases (by up to 1.19 eV), and to another sort of outcome in 3. On bare oxides alone, it found a lower one in 4 of 7. A finer k-mesh changed 14 cases' energies by 0.003 eV on average (0.4% of their mean size), and by at most 0.01.", "Molecules and crystals passed our check of the changes between like cases, against measured or tabulated enthalpies, which include the vibrations that these energies lack. r²SCAN+rVV10's mean errors, with their shares of the enthalpies' mean size, were 0.17 eV (5%) for 19 sublimations of halides, 0.10 eV (9%) for 13 gaseous dimers and adducts, 0.31 eV (33%) for 9 gas reactions that each exchange two to four F for Cl (half of it from InF₃ alone) and 0.33 eV (35%) for 4 reactions that form gaseous acetylacetonates. In the first two groups its values mostly lie above the enthalpies. On r²SCAN+rVV10's structures the four shares were 4, 8, 50 and 52% in HSE06-D3(BJ); 11, 10, 39 and 46% in rev-vdW-DF2; 43, 42, 41 and 53% in RPBE; 4, 5, 35 and 24% in ωB97M-V.", "Energies are electronic ones, extrapolated to no smearing, with no zero-point, thermal or entropy terms and no spin–orbit coupling. They hold for this slab and coverage, and the slab's size wasn't varied for this case."], "doubts": ["Some of these results are doubtful; see the notes after them."], "reacting_bonds": {"site_and_mechanism": "Si goes to a terminal F of the same Sc atom", "bonds_to_form": ["Cl123–Sc30", "Si121–F115"], "bonds_to_break": ["Si121–Cl123"], "bonds_free_to_break_or_stay": ["F115–Sc30"]}, "outcome": "Two saddles were found on the path. This path's largest rise is from the path's end to the products apart. Off this path, a larger rise is the leaving molecule's desorption (with any later settling of the surface), after the exchange, from the most strongly bound state that a separate search found.", "values": [{"quantity": "barrier, for a part of the step", "definition": "The energy of saddle 1 less that of the adsorbed complex. It's the path's largest rise from a minimum to a later saddle. The path itself starts 0.21 eV above the latter, and no barrier between those two was calculated.", "eV": {"r²SCAN+rVV10": 0.38, "HSE06-D3(BJ)": 0.45, "rev-vdW-DF2": 0.43, "RPBE": 0.61, "ωB97M-V": 0.35}, "agreement": "The slab's 4 methods with dispersion span 0.10 eV, or 26% of r²SCAN+rVV10's value.", "zero_point_term_to_add_eV": {"r²SCAN+rVV10": 0.0}}, {"quantity": "saddle's energy from the gas, for a part of the step", "definition": "The energy of saddle 1 less that of the reactants apart. It's negative where the saddle lies below the gas's level.", "eV": {"r²SCAN+rVV10": -0.6, "HSE06-D3(BJ)": -0.53, "rev-vdW-DF2": -0.37, "RPBE": 0.67, "ωB97M-V": -0.64}, "agreement": "The slab's 4 methods with dispersion agree on the sign, and span 0.27 eV, or 45% of r²SCAN+rVV10's value. RPBE, without dispersion, has the opposite sign to r²SCAN+rVV10.", "zero_point_term_to_add_eV": {"r²SCAN+rVV10": 0.04}}, {"quantity": "reverse barrier, for a part of the step", "definition": "The energy of saddle 1 less that of the path's end. It's the largest such rise on the way back from the path's end.", "eV": {"r²SCAN+rVV10": 0.79, "HSE06-D3(BJ)": 0.74, "rev-vdW-DF2": 0.68, "RPBE": 0.67, "ωB97M-V": 0.79}, "agreement": "The slab's 4 methods with dispersion span 0.11 eV, or 14% of r²SCAN+rVV10's value.", "zero_point_term_to_add_eV": {"r²SCAN+rVV10": -0.01}}, {"quantity": "largest rise", "definition": "Each method's own largest rise from one state to a later one, between the reactants and the products, among the path's states that it calculated. In r²SCAN+rVV10 it's from the path's end to the products apart.", "eV": {"r²SCAN+rVV10": 1.03, "HSE06-D3(BJ)": 1.0, "rev-vdW-DF2": 0.82, "RPBE": 0.67, "ωB97M-V": 1.03}, "agreement": "The slab's 4 methods with dispersion span 0.21 eV, or 20% of r²SCAN+rVV10's value.", "zero_point_term_to_add_eV": {"r²SCAN+rVV10": -0.03}}, {"quantity": "adsorption energy", "definition": "The energy of the adsorbed complex less that of the reactants apart. It's negative where the gas binds, before it reacts. Only places near the reacting sites were searched.", "eV": {"r²SCAN+rVV10": -0.98, "HSE06-D3(BJ)": -0.98, "rev-vdW-DF2": -0.8, "RPBE": 0.06, "ωB97M-V": -0.98}, "agreement": "The slab's 4 methods with dispersion agree on the sign, and span 0.18 eV, or 18% of r²SCAN+rVV10's value. RPBE, without dispersion, has the opposite sign to r²SCAN+rVV10.", "zero_point_term_to_add_eV": {"r²SCAN+rVV10": 0.04}}, {"quantity": "reaction energy", "definition": "The energy of the products apart less that of the reactants apart. It's negative where the step releases energy. The surface after was relaxed from this path's end, and may not be in its lowest form.", "eV": {"r²SCAN+rVV10": -0.37, "HSE06-D3(BJ)": -0.28, "rev-vdW-DF2": -0.22, "RPBE": -0.01, "ωB97M-V": -0.4}, "agreement": "The slab's 4 methods with dispersion agree on the sign, and span 0.18 eV, or 49% of r²SCAN+rVV10's value.", "zero_point_term_to_add_eV": {"r²SCAN+rVV10": 0.02}}, {"quantity": "reaction energy before anything leaves", "definition": "The energy of the path's end less that of the reactants apart.", "eV": {"r²SCAN+rVV10": -1.39, "HSE06-D3(BJ)": -1.27, "rev-vdW-DF2": -1.04, "RPBE": 0.0, "ωB97M-V": -1.43}, "agreement": "The slab's 4 methods with dispersion agree on the sign, and span 0.39 eV, or 28% of r²SCAN+rVV10's value.", "zero_point_term_to_add_eV": {"r²SCAN+rVV10": 0.05}}, {"quantity": "desorption energy of what leaves", "definition": "The energy of the products apart less that of the path's end. It includes the surface's relaxation afterwards, and no barrier to it was searched for.", "eV": {"r²SCAN+rVV10": 1.03, "HSE06-D3(BJ)": 1.0, "rev-vdW-DF2": 0.82, "RPBE": -0.01, "ωB97M-V": 1.03}, "agreement": "The slab's 4 methods with dispersion agree on the sign, and span 0.21 eV, or 20% of r²SCAN+rVV10's value.", "zero_point_term_to_add_eV": {"r²SCAN+rVV10": -0.03}}, {"quantity": "reaction energy once the surface has settled", "definition": "The same equation's energy, with the surface after in the lowest form that a separate search found for the ligand on that atom. It was relaxed by DFT, at a cutoff of 570 eV throughout, and no path to it was calculated. This record's doubts don't cover that form.", "eV": {"r²SCAN+rVV10": -0.43, "rev-vdW-DF2": -0.3, "RPBE": -0.09, "HSE06-D3(BJ)": -0.33, "ωB97M-V": -0.47}, "agreement": "The slab's 4 methods with dispersion agree on the sign, and span 0.17 eV, or 40% of r²SCAN+rVV10's value. RPBE, without dispersion, has the same sign as r²SCAN+rVV10."}, {"quantity": "energy of the deepest bound state that a separate search found", "definition": "From the reactants apart. The potential proposed it, and DFT relaxed it. The way into it wasn't calculated. In it the exchange is done, and the molecule that is to leave is still adsorbed. It has the bonds Sc27–F115 2.13, Sc30–Cl123 2.32, F115–Si121 1.67, Si121–Cl122 2.04, Si121–C124 1.83 and Si121–C128 1.83 Å.", "eV": {"r²SCAN+rVV10": -1.55, "HSE06-D3(BJ)": -1.57, "rev-vdW-DF2": -1.3, "RPBE": -0.58, "ωB97M-V": -1.59}, "agreement": "The slab's 4 methods with dispersion agree on the sign, and span 0.29 eV, or 19% of r²SCAN+rVV10's value. RPBE, without dispersion, has the same sign as r²SCAN+rVV10."}, {"quantity": "rise from that state", "definition": "The energy of the leaving gas and the surface after the step, less that state's. It is the leaving molecule's desorption (with any later settling of the surface), after the exchange, from the most strongly bound state that a separate search found. It matters only if the molecule reaches that state. The other values count from the path's own states.", "eV": {"r²SCAN+rVV10": 1.18, "HSE06-D3(BJ)": 1.3, "rev-vdW-DF2": 1.08, "RPBE": 0.57, "ωB97M-V": 1.2}, "agreement": "The slab's 4 methods with dispersion span 0.22 eV, or 19% of r²SCAN+rVV10's value."}], "notes": ["Where two minima follow each other on the path, the saddle between them wasn't located. They can differ in conformation or in bonding.", "No rate is given, since the barrier or the vibrations that were calculated don't support one."], "states": {"about": "All of these are r²SCAN+rVV10's, unless a key names another method. An atom's number is its place in the cell, and a bonded neighbour is any atom within about 1.3 times the sum of the covalent radii, which at a saddle can be a mere contact. Energies count from the surface before the step, with any arriving gas far away. An imaginary wavenumber is from DFT's curvature along a direction that the optimiser's model gave, so its size is a lower limit. A slab's gap and edges are those of the whole thin slab at its k-points, surface states and underside included, so they aren't the material's own. Where a molecule has no bound empty level, its LUMO is a state of its box. The dipole is the whole cell's, and is positive where its positive end is on top.", "in_order": [{"state": "the surface before the step", "is": "a minimum", "lengths_Å": {"F115–Sc30": 1.83}, "bonded_neighbours_Å": {"Sc30": "F115 1.83, F93 2.07, F106 2.07, F110 2.07, F92 2.07, F90 2.15", "F115": "Sc30 1.83"}, "bader_charges_e": {"Sc30": 2.25, "F115": -0.69}, "gap_eV": {"r²SCAN+rVV10": 5.96, "HSE06-D3(BJ)": 7.66}, "band_edges_from_the_vacuum_eV": {"r²SCAN+rVV10": {"highest_filled": -10.08, "lowest_empty": -4.12}, "HSE06-D3(BJ)": {"highest_filled": -11.18, "lowest_empty": -3.52}}, "dipole_e_Å": 0.01}, {"state": "the arriving gas", "is": "a molecule of SiC₂H₆Cl₂", "lengths_Å": {"Si121–Cl123": 2.06}, "bonded_neighbours_Å": {"Si121": "C124 1.85, C128 1.85, Cl122 2.06, Cl123 2.06", "Cl123": "Si121 2.06"}, "bader_charges_e": {"Si121": 2.97, "Cl123": -0.79}, "homo_lumo_gap_eV": {"r²SCAN+rVV10": 7.34, "HSE06-D3(BJ)": 7.61}}, {"state": "the adsorbed complex", "is": "a minimum off the path, the lowest that was found with the gas whole, which may lie at another site", "energy_eV": -0.98, "lengths_Å": {"Si121–Cl123": 2.14, "Cl123–Sc29": 2.66, "Si121–Sc29": 3.98}, "bonded_neighbours_Å": {"Sc29": "F88 1.97, F109 2.00, F110 2.00, F104 2.00, F91 2.02, Cl123 2.66", "Si121": "C128 1.84, C124 1.84, Cl122 2.04, Cl123 2.14", "Cl123": "Si121 2.14, Sc29 2.66"}, "bader_charges_e": {"Sc29": 2.26, "Si121": 2.94, "Cl123": -0.75, "sum over the atoms from the gas": 0.09}, "gap_eV": {"r²SCAN+rVV10": 4.5, "HSE06-D3(BJ)": 5.75}, "dipole_e_Å": 0.36, "other_bonds_since_the_reactants": "Sc29–Cl123 formed"}, {"state": "the path's start", "is": "a minimum", "energy_eV": -0.77, "lengths_Å": {"Cl123–Sc30": 4.15, "Si121–F115": 3.06, "Si121–Cl123": 2.1, "F115–Sc30": 1.85}, "other_bonds_since_the_reactants": "Sc27–Cl123 and Sc29–Cl122 formed"}, {"state": "saddle 1", "is": "a saddle", "energy_eV": -0.6, "lengths_Å": {"Cl123–Sc30": 4.01, "Si121–F115": 2.14, "Si121–Cl123": 2.18, "F115–Sc30": 1.93}, "angles_deg": {"Si121–Cl123–Sc30": 73, "F115–Sc30–Cl123": 39, "Cl123–Si121–F115": 80, "Sc30–F115–Si121": 156}, "imaginary_wavenumber_per_cm": 109, "bonded_neighbours_Å": {"Sc30": "F115 1.93, F106 2.02, F110 2.02, F90 2.04, F93 2.06, F92 2.06", "F115": "Sc30 1.93, Si121 2.14", "Si121": "C124 1.85, C128 1.86, F115 2.14, Cl122 2.18, Cl123 2.18", "Cl123": "Si121 2.18, Sc27 2.76"}, "bader_charges_e": {"Sc30": 2.28, "F115": -0.79, "Si121": 2.93, "Cl123": -0.76}, "gap_eV": {"r²SCAN+rVV10": 4.51, "HSE06-D3(BJ)": 5.78}, "dipole_e_Å": 0.74, "other_bonds_since_the_reactants": "Sc27–Cl123 and Sc29–Cl122 formed"}, {"state": "intermediate 1", "is": "a minimum", "energy_eV": -1.24, "lengths_Å": {"Cl123–Sc30": 4.39, "Si121–F115": 1.65, "Si121–Cl123": 2.1, "F115–Sc30": 2.21}, "bonded_neighbours_Å": {"Sc30": "F110 1.95, F90 1.97, F106 2.01, F92 2.03, F93 2.05, F115 2.21", "F115": "Si121 1.65, Sc30 2.21", "Si121": "F115 1.65, C128 1.82, C124 1.83, Cl123 2.10", "Cl123": "Si121 2.10, Sc27 2.75"}, "bader_charges_e": {"Sc30": 2.29, "F115": -0.88, "Si121": 3.04, "Cl123": -0.76}, "gap_eV": {"r²SCAN+rVV10": 3.88, "HSE06-D3(BJ)": 5.14}, "dipole_e_Å": 1.0, "other_bonds_since_the_reactants": "Sc27–Cl123 and Sc29–Cl122 formed, and Si121–Cl122 parted"}, {"state": "intermediate 2", "is": "a minimum", "energy_eV": -1.23, "lengths_Å": {"Cl123–Sc30": 4.44, "Si121–F115": 1.66, "Si121–Cl123": 4.19, "F115–Sc30": 2.2}, "other_bonds_since_the_reactants": "Sc27–Cl123 and Sc29–Cl122 formed"}, {"state": "saddle 2", "is": "a saddle", "energy_eV": -1.17, "lengths_Å": {"Cl123–Sc30": 3.41, "Si121–F115": 1.65, "Si121–Cl123": 3.81, "F115–Sc30": 2.24}, "angles_deg": {"Si121–Cl123–Sc30": 64, "F115–Sc30–Cl123": 62, "Cl123–Si121–F115": 52, "Sc30–F115–Si121": 159}, "imaginary_wavenumber_per_cm": 53, "bonded_neighbours_Å": {"Sc30": "F106 1.97, F90 2.00, F110 2.02, F93 2.03, F92 2.09, F115 2.24", "F115": "Si121 1.65, Sc30 2.24", "Si121": "F115 1.65, C128 1.82, C124 1.83, Cl122 2.09", "Cl123": "Sc27 2.41"}, "bader_charges_e": {"Sc30": 2.29, "F115": -0.88, "Si121": 3.04, "Cl123": -0.72}, "gap_eV": {"r²SCAN+rVV10": 4.18, "HSE06-D3(BJ)": 5.47}, "dipole_e_Å": 1.07, "other_bonds_since_the_reactants": "Sc27–Cl123 and Sc29–Cl122 formed"}, {"state": "the path's end", "is": "a minimum", "energy_eV": -1.39, "lengths_Å": {"Cl123–Sc30": 2.63, "Si121–F115": 1.63, "Si121–Cl123": 3.74, "F115–Sc30": 2.39}, "bonded_neighbours_Å": {"Sc30": "F110 2.01, F106 2.03, F90 2.04, F93 2.04, F92 2.15, F115 2.39, Cl123 2.63", "F115": "Si121 1.63, Sc30 2.39", "Si121": "F115 1.63, C124 1.83, C128 1.83, Cl122 2.10", "Cl123": "Sc27 2.56, Sc30 2.63"}, "bader_charges_e": {"Sc30": 2.27, "F115": -0.88, "Si121": 3.05, "Cl123": -0.71}, "gap_eV": {"r²SCAN+rVV10": 5.02, "HSE06-D3(BJ)": 6.34}, "dipole_e_Å": 1.12, "other_bonds_since_the_reactants": "Sc27–Cl123 and Sc29–Cl122 formed"}, {"state": "the surface after the step", "is": "a minimum", "lengths_Å": {"Cl123–Sc30": 2.51}, "bonded_neighbours_Å": {"Sc30": "F106 2.02, F90 2.02, F93 2.03, F110 2.03, F92 2.11, Cl123 2.51", "Cl123": "Sc30 2.51, Sc27 2.66"}, "bader_charges_e": {"Sc30": 2.25, "Cl123": -0.7}, "gap_eV": {"r²SCAN+rVV10": 4.99, "HSE06-D3(BJ)": 6.33}, "band_edges_from_the_vacuum_eV": {"r²SCAN+rVV10": {"highest_filled": -8.91, "lowest_empty": -3.91}, "HSE06-D3(BJ)": {"highest_filled": -9.61, "lowest_empty": -3.28}}, "dipole_e_Å": 0.19, "other_bonds_since_the_reactants": "Sc27–Cl123 formed"}, {"state": "the leaving gas", "is": "a molecule of SiC₂H₆ClF", "lengths_Å": {"Si121–F115": 1.6}, "bonded_neighbours_Å": {"F115": "Si121 1.60", "Si121": "F115 1.60, C128 1.84, C124 1.84, Cl122 2.06"}, "bader_charges_e": {"F115": -0.87, "Si121": 3.08}, "homo_lumo_gap_eV": {"r²SCAN+rVV10": 7.42, "HSE06-D3(BJ)": 7.71}}]}, "structures": {"about": "Positions in Å of the reacting groups and the atoms that hold them, with the vacuum along +z. The minima and saddles are r²SCAN+rVV10's. The slab is periodic in its plane, so two bonded atoms may be printed a cell apart.", "the path's start": "Sc27 3.79 -1.25 15.97; Sc29 1.29 3.77 15.95; Sc30 -0.02 -0.02 16.27; F90 -0.18 -0.23 14.18; F92 -1.98 0.62 16.21; F93 -0.67 -1.98 16.37; F106 1.89 -0.66 15.97; F110 0.61 1.89 15.85; F115 0.15 0.17 18.11; Si121 2.40 1.27 19.87; Cl122 1.72 2.88 18.68; Cl123 3.30 -0.28 18.76; C124 0.96 0.59 20.80; H125 0.81 -0.46 20.56; H126 1.16 0.68 21.87; H127 0.05 1.12 20.55; C128 3.73 1.97 20.93; H129 4.55 2.36 20.32; H130 3.32 2.78 21.54; H131 4.11 1.19 21.59", "saddle 1": "Sc27 3.77 -1.26 15.98; Sc29 1.28 3.75 15.96; Sc30 -0.01 -0.01 16.15; F90 -0.34 -0.26 14.15; F92 -1.95 0.63 16.35; F93 -0.66 -1.94 16.42; F106 1.85 -0.68 15.72; F110 0.57 1.87 15.69; F115 0.57 0.30 17.97; Si121 1.91 0.94 19.51; Cl122 1.50 2.85 18.55; Cl123 3.11 -0.63 18.59; C124 0.52 0.30 20.55; H125 0.37 -0.76 20.37; H126 0.76 0.45 21.61; H127 -0.41 0.81 20.32; C128 3.25 1.57 20.63; H129 4.10 1.95 20.07; H130 2.84 2.38 21.24; H131 3.57 0.76 21.28", "saddle 2": "Sc27 3.71 -1.29 15.99; Sc29 1.28 3.85 15.92; Sc30 0.09 -0.02 16.12; F90 -0.45 -0.10 14.20; F92 -1.88 0.63 16.40; F93 -0.62 -1.90 16.43; F106 1.82 -0.56 15.37; F110 0.63 1.91 15.89; F115 0.27 0.76 18.22; Si121 0.73 1.74 19.46; Cl122 0.74 3.65 18.62; Cl123 2.54 -1.33 18.09; C124 -0.66 1.66 20.64; H125 -0.77 0.63 21.02; H126 -0.48 2.32 21.49; H127 -1.60 1.96 20.17; C128 2.42 1.38 20.05; H129 3.17 1.52 19.27; H130 2.64 2.09 20.85; H131 2.50 0.36 20.43", "the path's end": "Sc27 3.64 -1.22 15.91; Sc29 1.30 3.81 15.95; Sc30 0.17 -0.06 16.15; F90 -0.43 -0.09 14.20; F92 -1.87 0.58 16.28; F93 -0.64 -1.92 16.39; F106 1.82 -0.63 15.11; F110 0.72 1.86 15.94; F115 -0.28 0.96 18.26; Si121 0.08 1.95 19.50; Cl122 1.38 3.39 18.69; Cl123 2.05 -0.77 17.86; C124 -1.47 2.76 20.02; H125 -2.18 2.00 20.35; H126 -1.28 3.43 20.86; H127 -1.92 3.36 19.23; C128 1.04 1.03 20.76; H129 1.98 0.66 20.35; H130 1.25 1.68 21.61; H131 0.45 0.18 21.12", "the deeper bound state": "Sc27 3.83 -1.30 15.97; Sc30 0.01 0.00 16.31; F90 0.12 -0.16 14.21; F92 -1.91 0.63 15.88; F93 -0.63 -1.96 16.23; F106 1.94 -0.66 16.29; F110 0.69 1.93 16.03; F115 4.11 -1.54 18.06; Si121 4.41 -1.59 19.71; Cl122 2.60 -1.12 20.50; Cl123 -0.33 0.26 18.59; C124 4.86 -3.33 20.07; H125 5.81 -3.57 19.58; H126 4.99 -3.47 21.14; H127 4.08 -4.00 19.71; C128 5.64 -0.27 20.02; H129 5.83 -0.17 21.09; H130 6.58 -0.53 19.53; H131 5.29 0.69 19.64"}, "notes_on_the_results": {"doubts": ["Si121–Cl123 parted between intermediate 1 and intermediate 2, where no saddle was located, so the saddles given are those of other parts of the step.", "By intermediate 1, Sc29–Cl122 formed, and Si121–Cl122 parted too. The equation doesn't show that, and the energies include it.", "Another proposed path, which might be lower, came to nothing in DFT. It reacted in another way first.", "In the adsorbed complex, from which the barrier counts, the gas is bonded to Sc29 and not to the reacting site. It binds there by 0.98 eV in r²SCAN+rVV10, so much of that value may be its release, and not the reaction's own barrier."]}, "run_times": ["search for a molecule's low forms with the learned potential OrbMol-v2, 2 runs (11 atoms): 19 s each on 8 vCPUs (AMD EPYC).", "search for the step's paths with the learned potential PET-MAD and D3(BJ) (131 atoms): 9,496 s on 16 vCPUs (AMD EPYC).", "r²SCAN+rVV10 relaxation, with the learned potential PET-MAD choosing the steps, 13 runs (120 to 131 atoms): 48 to 409 s each on 16 vCPUs (AMD EPYC, Intel Xeon).", "r²SCAN+rVV10 single point, with a search for lower electronic states, 19 runs (120 to 131 atoms): 87 to 575 s each on 16 vCPUs (AMD EPYC, AMD EPYC 9755, Intel Xeon, Intel Xeon 6975P-C).", "r²SCAN+rVV10 relaxation of a molecule in the DFT code, with the learned potential PET-MAD choosing the steps, 3 runs (11 atoms): 19 to 62 s each on 8 vCPUs (AMD EPYC, Intel Xeon).", "r²SCAN+rVV10 single point of a molecule in the DFT code, with a search for lower electronic states, 5 runs (11 atoms): 28 to 66 s each on 8 vCPUs (AMD EPYC, Intel Xeon).", "r²SCAN+rVV10 search for saddles and their ends in the DFT code, with the learned potential PET-MAD choosing the steps (131 atoms): 4,294 s on 16 vCPUs (AMD EPYC).", "rev-vdW-DF2 single point of a molecule in the DFT code, with a search for lower electronic states, 4 runs (11 atoms): 26 to 71 s each on 8 vCPUs (AMD EPYC, Intel Xeon).", "RPBE single point of a molecule in the DFT code, with a search for lower electronic states, 4 runs (11 atoms): 14 to 31 s each on 8 vCPUs (AMD EPYC, Intel Xeon).", "HSE06-D3(BJ) single point of a molecule in the DFT code, with a search for lower electronic states, 4 runs (11 atoms): 33 to 87 s each on 8 vCPUs (AMD EPYC, Intel Xeon).", "ωB97M-V single point of a molecule in the DFT code, with a search for lower electronic states, 2 runs (11 atoms): 112 to 214 s each on 8 vCPUs (AMD EPYC, Intel Xeon).", "rev-vdW-DF2 single point, with a search for lower electronic states, 4 runs (120 to 131 atoms): 55 to 114 s each on 16 vCPUs (AMD EPYC, Intel Xeon, Intel Xeon 6975P-C).", "RPBE single point, with a search for lower electronic states, 4 runs (120 to 131 atoms): 38 to 153 s each on 16 vCPUs (AMD EPYC, Intel Xeon, Intel Xeon Platinum 8259CL).", "HSE06-D3(BJ) single point, with a search for lower electronic states, 2 runs (120 atoms): 710 to 1,115 s each on 16 vCPUs (Intel Xeon).", "ωB97M-V single point, with a search for lower electronic states, 2 runs (120 atoms): 3,091 to 4,051 s each on 16 vCPUs (Intel Xeon).", "rev-vdW-DF2 single points on 6 structures in the DFT code, with a search for lower electronic states (131 atoms): 1,408 s on 16 vCPUs (Intel Xeon).", "RPBE single points on 6 structures in the DFT code, with a search for lower electronic states (131 atoms): 471 s on 16 vCPUs (Intel Xeon).", "HSE06-D3(BJ) single points on 6 structures in the DFT code, with a search for lower electronic states (131 atoms): 118 s on one H100.", "ωB97M-V single points on 6 structures in the DFT code, with a search for lower electronic states (131 atoms): 328 s on one H100.", "r²SCAN+rVV10 force constants by finite differences in the DFT code, 7 runs (120 to 131 atoms): 517 to 5,631 s each on 16 vCPUs (AMD EPYC, Intel Xeon).", "r²SCAN+rVV10 force constants by finite differences in the DFT code, 2 runs (11 atoms): 260 to 643 s each on 8 vCPUs (AMD EPYC, Intel Xeon).", "search for bound states with the learned potential PET-MAD and D3(BJ) (131 atoms): 278 s on 16 vCPUs (AMD EPYC).", "HSE06-D3(BJ) single point, with a search for lower electronic states, 2 runs (120 to 131 atoms): 24 s each on one H100.", "ωB97M-V single point, with a search for lower electronic states (131 atoms): 73 s on one H100.", "ωB97M-V single point, with a search for lower electronic states (120 atoms): 54 s on one H200.", "search for low forms with the learned potential PET-MAD and D3(BJ) (120 atoms): 842 s on 16 vCPUs (Intel Xeon).", "r²SCAN+rVV10 relaxation of a molecule in the DFT code, with the learned potential OrbMol-v2 choosing the steps, 2 runs (11 atoms): 19 to 20 s each on 16 vCPUs (AMD EPYC).", "a run of the DFT code that needed more memory, 2 runs (11 atoms): 52 to 53 s each on 8 vCPUs (AMD EPYC).", "ωB97M-V single point of a molecule in the DFT code, with a search for lower electronic states, 2 runs (11 atoms): 19 to 21 s each on one H200."]}